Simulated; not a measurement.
{"formula": "GeAt4O12", "space_group": "P-1", "property": "point defect", "of": {"defect": "interstitial At"}, "method": {"name": "r²SCAN supercell at one k-point, searched from several starting structures in PBEsol, corrected for its size, and set against HSE06's band edges", "program": "VASP 6.6.1, with our DFT code for the band edges and the permittivity, and pydefect 0.10.1 for the correction", "known_error": "This sort of defect wasn't checked systematically, but donors' levels deeper than 0.1 eV were 0.4 eV from measured ones on average, and anion vacancies' 0.6 eV; formation energies were 0.5 eV off for Schottky and Frenkel pairs, nearly all in halides, and a like calculation of neutral oxygen vacancies was 0.8 eV off."}, "notes": ["Charges from +5 to +1 were calculated, in a supercell of 68 atoms whose images lie 10.1 Å apart. There, at one mean-value k-point, away from Γ, VASP relaxed 19 defect structures with PBEsol, and then, with r²SCAN, the best at each charge that the defect held. A relaxation stops, often at its first step in the second functional, once it is predicted to gain under 4 meV more in the first or 8 meV in the second, and that gain is counted. One that runs out of steps may have up to 50 meV left. The size correction (after Kumagai and Oba) uses a static permittivity of 14 to 34 by axis.", "The remaining notes are on the crystal's structure and ground state.", "Nearly all the compounds of At from which the hull is built are copies of like elements' compounds, so a missing competing phase is likelier than usual.", "Spin–orbit coupling, left out unless a result names it, is strong in At. In our r²SCAN tests it raised four astatides' formation energies by 0.2 eV per At atom, lowered KAtF₄'s by as much, and narrowed the astatides' gaps by up to 0.9 eV.", "The gap in r²SCAN is typically 20 to 30% too narrow, by our tests.", "With spin–orbit coupling a gap in r²SCAN is usually too narrow, so it needn't be nearer the real one than the gap without."], "caution": "Some of these results are doubtful; see the notes after them.", "values": {"host_band_gap_eV": 3.3, "stable_charges": null, "transition_levels": [{"charges": "+5/+4", "above_valence_band_eV": 1.16, "below_conduction_band_eV": 2.15}, {"charges": "+4/+3", "above_valence_band_eV": null, "below_conduction_band_eV": null}, {"charges": "+3/+1", "above_valence_band_eV": null, "below_conduction_band_eV": null}], "formation_energy_with_fermi_level_at_valence_band_top_eV": {"+5": -6.24, "+4": -5.08, "+3": null, "+2": -1.21, "+1": 0.63}, "formation_energy_with_fermi_level_in_mid_gap_eV": null, "growth_for_these_energies": {"chemical_potentials_from_elements_at_0_K_eV": {"At": 0.0}, "in_equilibrium_with": ["the phases into which the crystal would decompose, in its place", "elemental At", "solid At₂O₅ (structure by analogy)"]}, "unpaired_electrons": {"+5": 0, "+4": 1, "+3": 0, "+1": 0}, "capture_of_a_carrier": {"charge_before": 1, "captures": "hole", "zero_phonon_line_eV": 1.84, "relaxation_energy_eV": 0.66, "mean_phonon_energy_meV": 53, "huang_rhys_factor": null, "classical_barrier_to_nonradiative_capture_eV": 0.52, "emission_peak_if_radiative_eV": 1.18, "emission_width_at_300_K_eV": 0.5}}, "structure": {"cell": {"a": 5.065, "b": 6.019, "c": 8.132, "alpha": 88.39, "beta": 87.1, "gamma": 89.83}, "sites": [["Ge", "1a", 0, 0, 0], ["At", "2i", 0.0113, 0.7181, 0.3345], ["At", "2i", 0.4894, 0.7794, 0.728], ["O", "2i", 0.1593, 0.2391, 0.8773], ["O", "2i", 0.1894, 0.0426, 0.1934], ["O", "2i", 0.179, 0.5712, 0.6087], ["O", "2i", 0.2694, 0.1092, 0.5484], ["O", "2i", 0.2723, 0.8001, 0.9319], ["O", "2i", 0.3437, 0.4954, 0.2167]], "relaxed_in": "r²SCAN", "starting_structure": "a guess, made by putting other elements into another crystal's structure, with its cell estimated from like compounds, by learned potentials and a fit to DFT's volumes"}, "ground_state": {"method": "r²SCAN", "program": "our DFT code", "energy_above_hull_meV_per_atom": 58, "magnetic_order": "none"}, "notes_on_the_results": {"notes": ["Aligned by the mean electrostatic potential, HSE06's valence-band top lies 0.57 eV below r²SCAN's, and its conduction-band bottom 0.25 eV above r²SCAN's, whose gap is 2.48 eV with the supercell's settings. These values leave out spin–orbit coupling, which narrows the ground state's gap by 0.44 eV. Unless it is said below, a deep level stays put while those edges move, so its depth changes by that edge's shift.", "It isn't known whether the defect can turn negative.", "At a charge of +4, with one unpaired electron and 58% of the atoms' spin on one At, it has 5 O at 2.00 to 2.25 Å. At a charge of +1, it has 4 O at 2.12 to 2.35 Å, and 3 O atoms have moved 0.7 to 0.9 Å off their sites. At a charge of +5, it has 6 O at 2.10 to 2.33 Å.", "At a charge of +3 it or the atoms near it can rearrange, but the best such structure that was found misses being stable by 0.29 eV where it comes nearest: it has 4 O at 2.17 to 2.22 Å.", "By these energies the crystal can't form from O₂ at 1000 K and 1 bar (−1.10 eV for O), so, of the growths that its competing phases allow, the one that needs the least of that gas is taken, whether or not it is the best. These energies put the crystal 58 meV per atom above its competing phases of other formulas, so it is taken as level with them, which narrows the chemical potentials' range or fixes them.", "At a charge of +1 the defect can capture a hole from the valence-band top, which frees 1.84 eV. The atoms then move, by 16.0 amu^½ Å in mass-weighted distance, and give 0.66 eV to phonons, so the emission peaks at 1.18 eV. Of that relaxation, 0.27 eV is the correction for the cell's size, mostly for the ions' polarisation beyond it. The motion and its forces are only those within the cell. By the forces that set off that motion, the phonons' mean energy is 53 meV, and so the Huang–Rhys factor is 13. That makes the band 0.44 eV wide at half its height in the cold, and 0.50 eV at 300 K. The two states' parabolas cross 0.52 eV up, which is the classical barrier to capture without light. Any error in HSE06's gap passes into these energies. This capture is at the level (+2/+1), 1.84 eV above the valence-band top and 1.46 eV below the conduction-band bottom. That isn't among the levels above, since the state at a charge of +2 misses being stable by 0.06 eV where it comes nearest. In that state, with one unpaired electron and 56% of the atoms' spin on two At, it has 5 O at 1.99 to 2.25 Å, and 2 O atoms have moved 0.7 to 0.8 Å off their sites. Stiff modes rule the phonons' mean energy, and far softer ones the atoms' motion, so that Huang–Rhys factor can't be trusted. The hole is taken from its band's edge, though by this method it first traps itself in this crystal, by 0.17 eV, which would lower the zero-phonon line by as much. In our tests in GaN, this method's emission peaks were 0.15 to 0.9 eV too low.", "At a charge of +3 and +1 at least one starting structure didn't settle, or rearranged the whole cell, and is left out. At a charge of +5 the correction for the cell's size is 3.5 eV. It takes the charge as a point, and hasn't been tested here at so high a charge, so what rests on that state is less sure than usual. The search stops at a charge of +5, though the defect has more electrons to lose. So a level may be missing, and the formation energy too high where the Fermi level is low.", "These further numbers aren't settled. With a calculated band mass of 1 free-electron masses, a hydrogen-like model would bind the electron at a charge of 0 by roughly 0.033 eV.", "The closed shell at a charge of +3 came out unstable beside a stable open one, from whose structure it wasn't started. So a lower form or spin of it may have been missed, and its energy and levels aren't settled. That charge may be the lowest in mid-gap, so the energy there isn't settled. No charge more negative than +1 was calculated. The defect may rearrange again to take more carriers, so which of those are stable isn't known.", "These numbers aren't settled, and are only for information. The charges that came out stable are +5, +4, +1 and 0. With the Fermi level at the valence-band top, the formation energy came out at −2.89 eV at a charge of +3 and 3.90 eV or less at 0. A bound isn't a run's energy, but that of the next charge with a weakly bound carrier added. Counted from the valence-band top, the runs put the level (+4/+1) at 1.90 eV. In mid-gap the formation energy came out at 1.52 eV.", "With the Fermi level less than 1.27 eV above the valence-band top its energy is below zero, so it would form until it had pushed the Fermi level back. No growth is in equilibrium with so unstable a crystal. Its own atoms' chemical potentials are on average 0.06 eV higher than those that are used, and one element's may be many times that, which would shift the formation energies, but not the levels.", "The size correction reaches 3.5 eV, so the energy at a charge of +5, +4 and +3 is less sure. Each charge's spin was chosen at a k-point that splits degenerate levels, and in PBEsol unless another came close there, so a higher one may be the true one. Only its likeliest places were calculated, so a lower one may have been missed. Only the nearest neighbours are listed, so longer bonds may be left out. HSE06 often makes so wide a gap too narrow, by a few tenths of an eV or, in the widest, by over 2 eV, so levels may lie further from one edge or both than is given, and one just inside the true gap may be missed. The edges' error also passes into the formation energies of charged states, and of those with a shallow or localised carrier."]}, "run_times": {"this_property": ["Our DFT code, r²SCAN single point (17 atoms, 40 k-points): 19 s on 4 vCPUs (Intel Xeon).", "Our DFT code, HSE06 single point with band energies (17 atoms, 40 k-points, bands at 2 k-points): 2.3 min on 16 vCPUs (Intel Xeon).", "Our DFT code, r²SCAN single point with band energies (17 atoms, 80 k-points, bands at 4 k-points): 17 s on 16 vCPUs (Intel Xeon).", "Our DFT code, r²SCAN DFPT Γ-point phonons, permittivity and Born charges with their ground state (17 atoms, 72 k-points, 384-point k-mesh for the field's response in a reduced basis): 45 min on 16 vCPUs (Intel Xeon).", "pydefect, finite-size charge corrections, 27 runs: 1 to 4 s each on 4 vCPUs, summing to 66 s.", "Its runs, timed or not, include those on the perfect crystal, and any on an element, but not those behind its hull of competing phases."]}}